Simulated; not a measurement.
{"formula": "Ba2Nb6O15(TeO3)2", "space_group": "C2/m", "property": "spin–orbit splittings at the band edges", "method": {"name": "r²SCAN with spin–orbit coupling", "program": "dft", "known_error": "In our tests on 11 semiconductors with no atom heavier than tellurium, r²SCAN's split-off energies were typically 5% under the measured ones (in Carrier and Wei, arXiv:cond-mat/0403409), while its gaps are usually too narrow, and its spin splittings have had only one test against measurement (Sakano et al., arXiv:1205.3005)."}, "notes": ["The bands, and so the gap, were made self-consistent with spin–orbit coupling, with no atom moved.", "The crystal has an inversion, which with time reversal keeps every level twofold, so no band's spins are split.", "Coordinates of k are in the reciprocal axes of the conventional cell.", "The remaining notes are on the crystal's structure and ground state.", "The gap in r²SCAN is typically 20 to 30% too narrow, by our tests."], "structure": {"cell": {"a": 16.757, "b": 5.705, "c": 9.645, "beta": 96.78}, "sites": [["Ba", "4i", 0.1393, 0, 0.5285], ["Nb", "4i", 0.0982, 0, 0.9155], ["Nb", "4i", 0.3234, 0, 0.8308], ["Nb", "4i", 0.4808, 0, 0.3369], ["Te", "4i", 0.2746, 0, 0.2493], ["O", "2a", 0, 0, 0], ["O", "4h", 0, 0.2788, 0.5], ["O", "4i", 0.2095, 0, 0.8496], ["O", "4i", 0.358, 0, 0.3975], ["O", "4i", 0.4183, 0, 0.7209], ["O", "8j", 0.0659, 0.2408, 0.7788], ["O", "8j", 0.145, 0.2489, 0.0535], ["O", "8j", 0.2183, 0.2407, 0.331]], "relaxed_in": "r²SCAN", "starting_structure": "a measured one from the Crystallography Open Database"}, "values": {"r²SCAN_gap_without_the_coupling_eV": 2.74, "r²SCAN_gap_with_the_coupling_eV": 2.73, "valence_top_at": "zone-boundary point k = (1, 0, −0.5)", "conduction_bottom_at": "near k = (0.02, 0.06, −0.5)", "valence_spin_splitting_meV": 0, "valence_spin_splitting_coefficient_α_eV_Å": 0, "conduction_spin_splitting_meV": 0, "conduction_spin_splitting_coefficient_α_eV_Å": 0}, "ground_state": {"method": "r²SCAN", "program": "dft", "energy_above_hull_meV_per_atom": 0, "magnetic_order": "none"}, "notes_on_the_results": {"notes": ["Without the coupling, neither edge is a threefold level that lies clear of the other bands, so no split-off energy is given."]}, "run_times": {"this_property": ["r²SCAN+SOC single point with band energies (31 atoms, 24 k-points, with a search for the band edges over many further k-points): 50 s on 16 vCPUs (AMD EPYC)."]}}